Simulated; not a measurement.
{"formula": "BaYCuS3", "space_group": "Cmcm", "property": "Seebeck coefficient against doping and temperature", "of": {"carriers": "electrons"}, "method": {"name": "Boltzmann equation at a constant relaxation time, on r²SCAN's bands with spin–orbit coupling", "program": "The DFT code and BoltzTraP2 26.3.1", "known_error": "In our only tests with gaps over 1 eV in r²SCAN, on three oxides and TiCoSb, whose gaps reach 2.2 eV, it fell short of all 14 measured coefficients, typically by a third. Our checks add no k-points between the lines that a note describes, so a value can occasionally be off by several times what they show, above all where many bands cross near an edge, as in a supercell."}, "notes": ["Each mass is that of one parabolic band with as many electrons and the same conductivity or Seebeck coefficient.", "The values without an axis are for grains of all orientations side by side.", "While one sign of carrier conducts, the coefficient depends on how the relaxation time changes with energy, and not on its length. The second set of values has scattering in proportion to the density of states, which in doped crystals missed measurements by more, nearly always falling short, and sometimes had the wrong sign.", "The highest power factor is sought among the dopings of 10¹⁷ to 10²¹ per cm³ that give the coefficient the carriers' own sign, and leave the Fermi level within 0.5 eV of the gap.", "Doping only moves the Fermi level in the static crystal's bands, which is crude at 10²¹ per cm³. Phonon drag and polarons are left out, and whether the crystal can be so doped or so heated isn't calculated.", "The remaining notes are on the crystal's structure and ground state.", "r²SCAN puts Cu's and Ag's filled d levels too high, so such a compound's gap is typically 0.6 to 1.1 eV too narrow, and can close."], "values": {"net_doping_per_cm3": [1e+18, 1e+19, 1e+20, 1e+21], "seebeck_coefficient_microvolt_per_K": {"300 K": [-441, -247, -88, null], "600 K": [-531, -334, -153, -42], "900 K": [-584, -387, -198, -62]}, "seebeck_coefficient_with_scattering_by_density_of_states_microvolt_per_K": {"300 K": [-397, -206, -61, null], "600 K": [-485, -289, -114, -16], "900 K": [-536, -339, -154, -29]}, "seebeck_coefficient_by_axis_microvolt_per_K": {"a": {"300 K": [-442, -248, -89, null], "600 K": [-533, -336, -154, -46], "900 K": [-587, -390, -201, -69]}, "b": {"300 K": [-442, -248, -89, null], "600 K": [-531, -334, -152, -29], "900 K": [-582, -384, -195, -41]}, "c": {"300 K": [-438, -245, -86, null], "600 K": [-527, -330, -149, null], "900 K": [-579, -382, -194, null]}}, "conductivity_over_relaxation_time_1e18_per_ohm_m_s": {"300 K": [0.046, 0.46, 4.5, null], "600 K": [0.046, 0.45, 4.5, 40], "900 K": [0.045, 0.45, 4.4, 39]}, "conductivity_over_relaxation_time_by_axis_1e18_per_ohm_m_s": {"a": {"300 K": [0.076, 0.76, 7.6, null], "600 K": [0.076, 0.76, 7.5, 71], "900 K": [0.075, 0.75, 7.4, 70]}, "b": {"300 K": [0.033, 0.33, 3.3, null], "600 K": [0.033, 0.33, 3.3, 26], "900 K": [0.032, 0.32, 3.2, 25]}, "c": {"300 K": [0.029, 0.29, 2.8, null], "600 K": [0.028, 0.28, 2.7, null], "900 K": [0.027, 0.27, 2.6, null]}}, "undoped_seebeck_coefficient_microvolt_per_K": {"900 K": -444}, "undoped_seebeck_coefficient_with_scattering_by_density_of_states_microvolt_per_K": {"900 K": -759}, "undoped_seebeck_coefficient_by_axis_microvolt_per_K": {"a": {"900 K": -456}, "b": {"900 K": -560}, "c": {"900 K": -298}}, "undoped_conductivity_over_relaxation_time_1e18_per_ohm_m_s": {"900 K": 0.0011}, "undoped_conductivity_over_relaxation_time_by_axis_1e18_per_ohm_m_s": {"a": {"900 K": 0.0018}, "b": {"900 K": 0.00071}, "c": {"900 K": 0.00071}}, "undoped_carriers_of_each_sign_per_cm3": {"900 K": 1.8e+16}, "fermi_level_above_the_conduction_band_bottom_eV": {"300 K": [-0.07, 0.0, 0.11, null], "600 K": [-0.19, -0.07, 0.09, 0.5], "900 K": [-0.33, -0.15, 0.06, 0.49]}, "conductivity_mass_in_electron_masses": {"300 K": [0.61, 0.61, 0.62, null], "600 K": [0.62, 0.62, 0.63, 0.71], "900 K": [0.63, 0.63, 0.64, 0.72]}, "seebeck_mass_in_electron_masses": {"300 K": [0.66, 0.67, 0.67, null], "600 K": [0.67, 0.67, 0.67, 0.71], "900 K": [0.68, 0.68, 0.68, 0.7]}, "highest_power_factor_over_relaxation_time_1e10_W_per_m_K2_s": {"300 K": 3.8, "600 K": 11, "900 K": 19}, "doping_at_that_power_factor_per_cm3": {"300 K": 5e+19, "600 K": 1e+20, "900 K": 2e+20}, "seebeck_coefficient_at_that_power_factor_microvolt_per_K": {"300 K": -131, "600 K": -132, "900 K": -135}, "gap_of_these_bands_eV": 1.41}, "structure": {"cell": {"a": 4.012, "b": 13.524, "c": 10.242}, "sites": [["Ba", "4c", 0, 0.256, 0.25], ["Y", "4a", 0, 0, 0], ["Cu", "4c", 0, 0.5322, 0.25], ["S", "4c", 0, 0.9347, 0.25], ["S", "8f", 0, 0.3687, 0.5644]], "relaxed_in": "r²SCAN", "starting_structure": "a calculated one from the Materials Project"}, "ground_state": {"method": "r²SCAN", "program": "dft", "energy_above_hull_meV_per_atom": 0, "magnetic_order": "none"}, "notes_on_the_results": {"notes": ["The bands have a gap of 1.41 eV, against a gap of 1.41 eV without spin–orbit coupling.", "Within 0.3 eV of their bottom, the conduction bands have minima at the zone-boundary point k = (0, 1, 0) (one valley). Here k is in the reciprocal axes of the conventional cell. Valleys with a barrier of under 15 meV between them count as one. Where two bands cross, the interpolation can make the crossing look like a valley.", "The sums count the calculated bands' states within 1.2 eV of the band edges, with BoltzTraP2's limit on the Fermi function's argument (fd._FD_XMAX) set to 60. For the second set, our script finds the mean squared velocity at each energy in bins of 0.005 meV, on up to eight randomly shifted k-meshes.", "BoltzTraP2 interpolated the bands from 335 k-points that symmetry leaves distinct, and misses further points near the edges by about 1 meV. The crystal's lattice planes lie up to 10.2 Å apart, so each k-point near a band edge was put on a line of 12 across the zone, at right angles to those planes. As a check, the sums were repeated with lines of half as many, and with a Fourier series that is smoother from one line to the next, each time with other random shifts. That changes the given tables of Seebeck coefficients and conductivities by 4% or less, with a coefficient's size taken as at least 86 μV/K and at most 500. Any that it changes by over 5%, or doesn't give, is null, as is an axis's coefficient wherever its conductivity is. So is any mass or power factor that rests on one, or itself changes by over 10%, or whose best doping isn't settled.", "The undoped values hang on the gap, and the coefficient above all on the assumption that electrons and holes have the same relaxation time. At 900 K they hold only for a perfect crystal, since a real one's defects can outnumber so few carriers. At 300 and 600 K so few carriers cross the gap that they aren't given.", "A Seebeck coefficient is also null where the Fermi level would lie over 0.5 eV beyond the gap, which wasn't calculated."]}, "run_times": {"this_property": ["r²SCAN+SOC single point with band energies, 4 runs (12 atoms, 48 k-points): from 23 s (bands at 34 k-points) to 99 s (bands at 191 k-points) on 16 vCPUs, summing to 3.0 min.", "BoltzTraP2, band interpolation and Boltzmann transport, 3 runs (12 atoms, 10 bands): from 9 s (335 irreducible k-points) to 10 s (228 irreducible k-points) on 4 vCPUs (AMD EPYC), summing to 29 s.", "BoltzTraP2, band interpolation and search for valleys (12 atoms, 10 bands, 150 irreducible k-points): 2 s on 4 vCPUs (Intel Xeon).", "Together these used 51 vCPU-minutes."]}}